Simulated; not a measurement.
{"formula": "AcTc2O8Br", "space_group": "C2/m", "property": "effective masses", "method": {"name": "r²SCAN without spin–orbit coupling or phonons, as the bare bands' conductivity masses, averaged over each edge's carriers at 300 K", "program": "The DFT code and BoltzTraP2 26.3.1"}, "notes": ["A carrier's mass is the harmonic mean over directions.", "The distance to the next band is the least at one k-point, among the states within 0.1 eV of the edge.", "Spin–orbit coupling on its heavy atoms can change the masses markedly.", "Values are capped at 50 mₑ. A heavier mass is only rough, and the interpolation's noise can make it far too light.", "Coordinates of k are in the reciprocal axes of the conventional cell.", "The remaining notes are on the crystal's structure and ground state.", "The gap in r²SCAN is typically 20 to 30% too narrow, by our tests.", "With spin–orbit coupling a gap in r²SCAN is usually too narrow, so it needn't be nearer the real one than the gap without."], "caution": "Some of these results are doubtful; see the notes after them.", "structure": {"cell": {"a": 12.283, "b": 7.04, "c": 6.17, "beta": 95.27}, "sites": [["Ac", "2a", 0, 0, 0], ["Tc", "4i", 0.3225, 0, 0.776], ["O", "4i", 0.2005, 0, 0.8924], ["O", "4i", 0.298, 0, 0.5033], ["O", "8j", 0.1035, 0.3007, 0.1421], ["Br", "2c", 0, 0, 0.5]], "relaxed_in": "r²SCAN", "starting_structure": "a calculated one from the Alexandria database"}, "values": {"electron_mass_mₑ": 1.9, "electron_masses_by_direction_mₑ": {"along b": 1.4, "at 7° from a": 1.6, "at 7° from the normal to the ab plane": 4.9}, "electron_density_of_states_mass_mₑ": 2.0, "effective_density_of_conduction_states_at_300_K_per_cm3": 6.9e+19, "conduction_bottom_at": "Γ", "distance_to_the_next_conduction_band_eV": 0.01, "hole_mass_mₑ": 22, "hole_masses_by_direction_mₑ": {"along a": 12, "along b": 29, "normal to the ab plane": "over 50"}, "hole_density_of_states_mass_mₑ": 21, "effective_density_of_valence_states_at_300_K_per_cm3": 2.4e+21, "valence_top_at": "zone-boundary point k = (1, 0, −0.5)", "distance_to_the_next_valence_band_eV": 0.0}, "ground_state": {"method": "r²SCAN", "program": "dft", "energy_above_hull_meV_per_atom": 0, "magnetic_order": "none"}, "notes_on_the_results": {"notes": ["Holes, whose edge lies at the zone-boundary point k = (1, 0, −0.5): 11.7 mₑ along a, 29.2 along b and 71 normal to the ab plane, with a harmonic mean of 22.4. Their density-of-states mass, with all bands and valleys, is 21.1 mₑ. At the edge's own wavevector, the next band lies 0.11 eV lower. Among the states within 0.1 eV of the edge, that vertical distance falls to zero.", "HSE06 puts the valence top at zone-boundary point k = (1, 0, 0), so the holes' masses may differ from these."], "on_the_method": {"known_error": "We have no test on bands as narrow as its holes', whose masses depend strongly on the functional, and whose real carriers often hop as small polarons, while in our tests the electrons' masses of 12 semiconductors were 8% off HSE06's."}}, "run_times": {"this_property": ["r²SCAN single point with band energies, 5 runs (12 atoms, 48 k-points): from 14 s (bands at 67 k-points) to 47 s (bands at 293 k-points) on 16 vCPUs (Intel Xeon), summing to 2.5 min.", "r²SCAN single point with band energies (12 atoms, 48 k-points, bands at 1 k-point): 19 s on 4 vCPUs (Intel Xeon).", "BoltzTraP2, band interpolation and Boltzmann transport (12 atoms, 6 bands, 586 irreducible k-points): 7 s on 4 vCPUs (AMD EPYC).", "Together these used 41 vCPU-minutes."]}}